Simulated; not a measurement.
{"formula": "BaSrMnS3", "space_group": "Pnma", "property": "electric field gradients and quadrupole couplings", "method": {"name": "r²SCAN+rVV10", "program": "dft", "known_error": "In our tests on 74 crystals, none a known magnet or with a U, 83 quadrupole couplings lay typically 10% from the measured ones, but small ones can be far off, and in four salts with nearly degenerate d orbitals Fe's Mössbauer splittings were mostly 1.6 to 3 times too large."}, "notes": ["The gradients are for atoms at rest. Vzz is the tensor's principal value of largest size. A coupling is the size of eQVzz/h, for the isotope's tabulated quadrupole moment Q (Stone, IAEA, INDC(NDS)-0833, 2021). A site's number counts its element's sites in the structure's order.", "The gradients are those of the magnetic state, whose order, uneven filling of the orbitals or slight distortion can give a site a gradient or an asymmetry that the structure's symmetry forbids. Where it makes a site's atoms differ, the largest is given. An NQR line leaves out the hyperfine field of that order, which would split it.", "The remaining notes are on the crystal's structure and ground state.", "Without a U, the gap in r²SCAN+rVV10 of a compound with moments on an open d shell can be several times too narrow.", "r²SCAN+rVV10 can choose the wrong magnetic order, or give one to a crystal that really has none."], "caution": "Some of these results are doubtful; see the notes after them.", "structure": {"cell": {"a": 8.631, "b": 4.132, "c": 17.022}, "sites": [["Ba", "4c", 0.2377, 0.25, 0.0423], ["Sr", "4c", 0.0787, 0.25, 0.782], ["Mn", "4c", 0.1274, 0.25, 0.3647], ["S", "4c", 0.0016, 0.25, 0.6025], ["S", "4c", 0.1826, 0.25, 0.228], ["S", "4c", 0.3791, 0.25, 0.4199]], "relaxed_in": "r²SCAN+rVV10", "starting_structure": "a calculated one from the Open Quantum Materials Database"}, "values": {"sites": {"Ba": {"Vzz_1e21_V_per_m2": 7.65, "asymmetry": 0.94, "isotope": "137Ba", "quadrupole_coupling_size_MHz": 43.6, "highest_NQR_line_MHz": 24.8}, "Sr": {"Vzz_1e21_V_per_m2": -2.27, "asymmetry": 0.4, "isotope": "87Sr", "quadrupole_coupling_size_MHz": 16.7, "highest_NQR_line_MHz": 2.75}, "Mn": {"Vzz_1e21_V_per_m2": -0.81, "asymmetry": 0.5, "Vzz_axis": "at 34° to its shortest bond (to S)", "isotope": "55Mn", "quadrupole_coupling_size_MHz": 6.48, "highest_NQR_line_MHz": 1.86}, "S1": {"Vzz_1e21_V_per_m2": 3.44, "asymmetry": 0.6, "isotope": "33S", "quadrupole_coupling_size_MHz": 5.78, "highest_NQR_line_MHz": 3.05}, "S2": {"Vzz_1e21_V_per_m2": 2.04, "asymmetry": 0.52, "isotope": "33S", "quadrupole_coupling_size_MHz": 3.43, "highest_NQR_line_MHz": 1.79}, "S3": {"Vzz_1e21_V_per_m2": 2.06, "asymmetry": 0.13, "isotope": "33S", "quadrupole_coupling_size_MHz": 3.46, "highest_NQR_line_MHz": 1.73}}}, "ground_state": {"method": "r²SCAN+rVV10", "program": "dft", "energy_above_hull_meV_per_atom": 12, "magnetic_order": "antiferromagnetic"}, "notes_on_the_results": {"notes": ["By Löwdin's projections, Mn's d orbitals hold 5.41 electrons, and dxy + dx²−y² − (dxz + dyz)/2 − dz² is −0.01, with z along the axis of Vzz. These counts move charge from anions to cations, so they compare only between sites with like neighbours, and to about 0.03 electron. A positive imbalance makes Vzz more positive, but uneven p orbitals, which aren't counted, often outweigh it.", "Where the asymmetry is near 1, Vzz's sign and axis say little."]}, "run_times": {"this_property": ["r²SCAN+rVV10 single point with electric field gradients (48 atoms, 48 k-points, spin-polarised): 1.9 min on 16 vCPUs (AMD EPYC).", "r²SCAN+rVV10 single point (48 atoms, 48 k-points, spin-polarised): 2.2 min on 16 vCPUs (AMD EPYC).", "Together these used 66 vCPU-minutes."]}}